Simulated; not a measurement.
{"formula": "Ca3Ag4Al7", "space_group": "C2/m", "property": "relaxed structure and formation energy", "method": {"name": "r²SCAN", "program": "dft", "known_error": "On alloys and other crystals with few anions or none in our tests, it missed measured formation enthalpies by 0.05 eV per atom and volumes by 1.5% on average. Its competing phases and elements may have used any of our builds. Put on one zero, their energies agreed within 0.13 meV per atom in nine of ten, but about one magnetic run in fifty ended in another state."}, "notes": ["A learned potential took the relaxation's first steps, and DFT finished it. No distortion of lower symmetry was looked for, except any that an order of spins or orbitals brings, so the crystal may be unstable against one.", "The hull is built from a list of measured and predicted phases of these elements, in the same method. Most of those were relaxed by a learned potential and then loosely by DFT, which in a few left the potential's cell as it was.", "In our tests the cohesive energies of 22 transition metals missed by 0.4 eV per atom on average, and a compound carries its elements' errors in proportion.", "The states at the Fermi level are averaged over about 0.1 eV.", "A label such as Ca1 counts that element's sites, in the structure's order.", "The formation energy is relative to fcc Ca, fcc Ag and fcc Al.", "Our list of phases has no other structure of this formula, so none was compared."], "structure": {"cell": {"a": 16.029, "b": 4.401, "c": 9.704, "beta": 125.08}, "sites": [["Ca", "2a", 0, 0, 0], ["Ca", "4i", 0.3042, 0, 0.3077], ["Ag", "4i", 0.1217, 0, 0.8407], ["Ag", "4i", 0.3379, 0, 0.7119], ["Al", "2c", 0, 0, 0.5], ["Al", "4i", 0.1378, 0, 0.4144], ["Al", "4i", 0.3237, 0, 0.9773], ["Al", "4i", 0.4988, 0, 0.7006]], "relaxed_in": "r²SCAN", "before_relaxation": {"source": "a calculated one from the Alexandria database", "space_group": "C2/m", "cell": {"a": 16.104, "b": 4.455, "c": 9.725, "beta": 125.12}, "sites": [["Ca", "2a", 0, 0, 0], ["Ca", "4i", 0.3039, 0, 0.3071], ["Ag", "4i", 0.1236, 0, 0.8424], ["Ag", "4i", 0.3392, 0, 0.7121], ["Al", "2c", 0, 0, 0.5], ["Al", "4i", 0.1378, 0, 0.4167], ["Al", "4i", 0.3261, 0, 0.9778], ["Al", "4i", 0.4988, 0, 0.6952]]}}, "values": {"formation_energy_eV_per_atom": -0.286, "energy_above_hull_meV_per_atom": 35, "cohesive_energy_eV_per_atom": 3.35, "band_gap_eV": 0.0, "states_at_fermi_level_per_eV_per_atom": 0.36, "unenhanced_sommerfeld_coefficient_mJ_per_K2_per_mol_of_atoms": 0.85, "density_g_per_cm3": 4.39, "volume_Å3_per_atom": 20.01, "magnetic_order": "none", "dimensions_of_bonding": 3, "is_polar": false, "nearest_neighbours_Å": {"Ag–Al": 2.64, "Ca–Ag": 3.09}, "neighbours": {"Ca1": "6 Ag (2 at 3.11 and 4 at 3.33 Å) and 10 Al (2 at 3.29, 4 at 3.49 and 4 at 3.64 Å)", "Ca2": "4 Ag (2 at 3.09 and 2 at 3.21 Å) and 10 Al at 3.18 to 3.40 Å", "Ag1": "6 Al at 2.64 to 2.74 Å and 3 Ca (1 at 3.11 and 2 at 3.21 Å)", "Ag2": "5 Al (3 at 2.65, 1 at 2.71 and 1 at 2.83 Å) and 4 Ca (2 at 3.09 and 2 at 3.33 Å)", "Al1": "2 Ag at 2.71 Å, 6 Al (2 at 2.77 and 4 at 2.94 Å) and 4 Ca at 3.38 Å", "Al2": "3 Ag (2 at 2.65 and 1 at 2.83 Å), 3 Al (1 at 2.77 and 2 at 2.84 Å) and 4 Ca (2 at 3.18, 1 at 3.29 and 1 at 3.37 Å)", "Al3": "4 Ag (2 at 2.64, 1 at 2.70 and 1 at 2.71 Å), 1 Al at 2.76 Å and 5 Ca (2 at 3.19, 1 at 3.40 and 2 at 3.49 Å) [2 more Al at 3.44 Å]", "Al4": "3 Ag (1 at 2.65 and 2 at 2.74 Å), 5 Al (1 at 2.76, 2 at 2.84 and 2 at 2.94 Å) and 4 Ca (1 at 3.20, 1 at 3.26 and 2 at 3.64 Å)"}, "shortest_distances_of_other_pairs_Å": {"Ca–Ca": 4.0}, "lowest_mixture_of_other_formulas": [{"formula": "CaAg2Al3", "space_group": "P6/mmm", "share_of_atoms": 0.714, "formation_energy_eV_per_atom": -0.302, "structure_is_from": "Alexandria"}, {"formula": "Ca2AgAl3", "space_group": "P6_3/mmc", "share_of_atoms": 0.286, "formation_energy_eV_per_atom": -0.367, "structure_is_from": "Alexandria"}], "energy_above_that_mixture_meV_per_atom": 35}, "notes_on_the_results": {"notes": ["The relaxed crystal is itself among the listed phases, one from Alexandria.", "No moments survive from a start with parallel spins."]}, "run_times": {"relaxation_and_ground_state": ["The learned potential PET-MAD, first guess at the structure, which DFT may not use (14 atoms): 11 s on 4 vCPUs (AMD EPYC).", "r²SCAN single point, 2 runs (14 atoms): 14 s (40 k-points, spin-polarised) and 15 s (135 k-points, light settings) on 4 vCPUs (AMD EPYC).", "r²SCAN single point, 2 runs (14 atoms): 10 s (135 k-points, spin-polarised, light settings) and 12 s (324 k-points) on 16 vCPUs (AMD EPYC).", "r²SCAN relaxation, 2 runs (14 atoms): 18 s (135 k-points, 5 steps) and 19 s (324 k-points, 4 steps) on 16 vCPUs (AMD EPYC).", "r²SCAN single point with band energies (14 atoms, 160 k-points, bands at 214 k-points): 17 s on 16 vCPUs (AMD EPYC).", "Together these used 23 vCPU-minutes."]}}